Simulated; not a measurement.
{"title": "On bare α-Al₂O₃(0001), one Al atom takes 1 HCOO", "sort": "removal by an acid", "process": "A model of a step in thermal atomic layer etching. Materials and reagents are varied systematically, so this pair needn't be a known or workable etch.", "surface": "bare α-Al₂O₃(0001). The reacting atom is one of the top Al atoms, chosen for its low coordination. It starts with 3 O as neighbours.", "notation": "Each energy is that of its equation's right side less the left, so it's negative where energy is released. What isn't in square brackets is a gas.", "series": [{"series": "On oxides, a metal atom takes 1 HCOO", "what_changes": "the surface", "here": "bare α-Al₂O₃(0001)"}, {"series": "On bare α-Al₂O₃(0001), one Al atom takes 1 of an anionic ligand", "what_changes": "the ligand", "here": "HCOO"}, {"series": "On bare α-Al₂O₃(0001), one Al atom takes one HCOO after another", "what_changes": "their number", "here": 1}], "method": {"slab": "The slab was cut from the bulk crystal, with 4 Al–O₃–Al layers, of which the lowest is held. Its back is bare and relaxed. For this record DFT relaxed all but the 35 held atoms of the slab's 140 (Al₅₆O₈₄), in a periodic cell of 12.58 by 12.58 Å at 120° (1.37 nm²) that is 27.5 Å high.", "dft": "Plane-wave PAW DFT in our DFT code, with a cutoff of 570 eV (around which the plane waves fade out), the Γ point alone, Gaussian smearing of 0.02 eV and a dipole correction. Each gas is one molecule in a box, at the same cutoff. Structures were converged on r²SCAN+rVV10's own forces, to 0.03 eV/Å unless a doubt says otherwise, by our optimiser, in which a learned potential only chooses the next point. Each energy is then a single point with a search for lower electronic states, magnetic ones included. The values in HSE06-D3(BJ), rev-vdW-DF2, RPBE and ωB97M-V are such single points on r²SCAN+rVV10's structures, and not those methods' own minima or saddles. RPBE has no dispersion term, so can put a state that dispersion binds, as it does a large adsorbed molecule, far too high.", "search": "Each changed surface was searched with the potential PET-MAD-S 1.6, learned from r²SCAN without spin, with D3(BJ) added, in 432 relaxations from random starts, short hot dynamics, ligands placed anew, hops of anions and hops of protons. Only forms in which every ligand is whole and bonded to the reacting atom, and no other metal atom has moved by over 1.6 Å, were counted. Those counts include a deeper search, from new starts and with more moves of anions, for the surface with 1 HCOO on its Al atom and 1 H on its O atoms. Molecules' shapes and spins were searched with the learned potential OrbMol-v2. DFT relaxed the lowest one or few of each, and its own lowest is given. A lower form may exist."}, "known_errors": ["This sort missed our check against whether acetylacetone etches oxide powders continuously, a little or not at all, which tests only an order. Over 9 cases, the energy of an atom's whole removal from one flat face in r²SCAN+rVV10 put 7 of 20 like pairs (35%) in the measured order, where the mark was 75% and chance gives 50%. So these energies alone don't tell which oxides an acid etches. No other acid was tested. Split afterwards, 4 of 6 pairs of one valence were right, but only 3 of the other 14. The likely reason is that these energies lack the entropy of the gas that is used up, and so favour a metal that takes more ligands.", "A search with twice the effort and another seed led DFT to a form of one of the changed surfaces over 0.1 eV lower in 11 of 46 repeated cases (by up to 1.33 eV). Those repeats were made without any deeper search. On halides, slabs with 1.5 to 2.1 times the atoms changed 12 cases' energies by 0.076 eV on average (2.1% of their mean size), and by at most 0.22. VASP, on the same structures and where it found the same total moments, changed 26 cases' energies by 0.035 eV on average (1.3% of their mean size), and by at most 0.18. A finer k-mesh changed 24 cases' energies by 0.007 eV on average (0.2% of their mean size), and by at most 0.08.", "With two or more ligands on the atom, one search alone can miss a far lower form. ", "Molecules and crystals passed our check of the changes between like cases, against measured or tabulated enthalpies, which include the vibrations that these energies lack. r²SCAN+rVV10's mean errors, with their shares of the enthalpies' mean size, were 0.17 eV (5%) for 19 sublimations of halides, 0.10 eV (9%) for 13 gaseous dimers and adducts, 0.31 eV (33%) for 9 gas reactions that each exchange two to four F for Cl (half of it from InF₃ alone) and 0.33 eV (35%) for 4 reactions that form gaseous acetylacetonates. In the first two groups its values mostly lie above the enthalpies. On r²SCAN+rVV10's structures the four shares were 4, 8, 50 and 52% in HSE06-D3(BJ); 11, 10, 39 and 46% in rev-vdW-DF2; 43, 42, 41 and 53% in RPBE; 4, 5, 35 and 24% in ωB97M-V.", "Energies are electronic ones, extrapolated to no smearing, with no zero-point, thermal or entropy terms and no spin–orbit coupling. They hold for this slab and coverage, and the slab's size wasn't varied for this case.", "These are differences between minima. No barrier was calculated, nor any decomposition of the ligands, and each gas is the one written molecule, though some would condense or form larger ones."], "values": [{"quantity": "energy to take up the last ligand from its acid", "definition": "[the starting surface] + HCOOH → [the surface with 1 HCOO on its Al atom and 1 H on its O atoms]", "eV": {"r²SCAN+rVV10": -2.55, "HSE06-D3(BJ)": -2.46, "rev-vdW-DF2": -2.3, "RPBE": -1.81, "ωB97M-V": -2.47}, "agreement": "The 4 methods with dispersion agree on the sign, and span 0.25 eV, or 10% of r²SCAN+rVV10's value. RPBE, without dispersion, has the same sign as r²SCAN+rVV10."}], "states": {"about": "All of these are r²SCAN+rVV10's, unless a key names another method. An atom's number is its place in the cell, and a bonded neighbour is any atom within about 1.3 times the sum of the covalent radii. A slab's gap and edges are those of the whole thin slab at its k-points, surface states and underside included, so they aren't the material's own. The dipole is the whole cell's, and is positive where its positive end is on top. Numbers differ from state to state. Positions are those of the reacting atom, its ligands and their bonded neighbours, or of the atoms around a vacancy, with the vacuum along +z.", "each": [{"state": "the starting surface", "formula": "Al₅₆O₈₄", "bonded_neighbours_Å": {"Al139": "O130 1.69, O126 1.69, O118 1.69"}, "bonds_that_tie_it_to_the_surface_Å": {"Al139": [1.69, 1.69, 1.69]}, "bader_charges_e": {"Al139": 2.55}, "gap_eV": {"r²SCAN+rVV10": 5.37, "HSE06-D3(BJ)": 6.18}, "band_edges_from_the_vacuum_eV": {"r²SCAN+rVV10": {"highest_filled": -6.65, "lowest_empty": -1.28}, "HSE06-D3(BJ)": {"highest_filled": -7.37, "lowest_empty": -1.19}}, "dipole_e_Å": 0.01, "positions_Å": "O118 10.56 3.56 12.62; O126 8.71 5.81 12.62; O130 7.69 3.08 12.62; Al139 8.98 4.15 12.76"}, {"state": "the surface with 1 HCOO on its Al atom and 1 H on its O atoms", "formula": "Al₅₆CH₂O₈₆", "other_starts_relaxed_by_dft_lie_higher_by_eV": [0.13, 0.32, 0.33], "bonded_neighbours_Å": {"Al139": "O130 1.68, O126 1.71, O143 1.82, O116 1.84", "H145": "O118 0.96"}, "bonds_that_tie_it_to_the_surface_Å": {"Al139": [1.68, 1.71, 1.84]}, "ligands'_bonds_to_metal_atoms_Å": ["HCOO: O141–Al137 1.86, O143–Al139 1.82"], "rise_from_its_starting_place_Å": 0.64, "bader_charges_e": {"Al139": 2.58, "O141": -1.35, "O143": -1.37, "sum over the ligands": -0.88}, "gap_eV": {"r²SCAN+rVV10": 4.0, "HSE06-D3(BJ)": 5.26}, "band_edges_from_the_vacuum_eV": {"r²SCAN+rVV10": {"highest_filled": -6.08, "lowest_empty": -2.09}, "HSE06-D3(BJ)": {"highest_filled": -6.85, "lowest_empty": -1.59}}, "dipole_e_Å": 0.34, "positions_Å": "O116 6.14 5.13 12.58; O118 10.52 3.55 12.62; O126 8.61 5.82 12.65; O130 7.64 3.10 12.61; Al137 4.55 5.70 13.15; Al139 7.70 4.59 13.40; O141 4.99 5.53 14.95; C142 6.01 5.16 15.58; O143 7.13 4.77 15.12; H144 5.94 5.16 16.67; H145 10.74 3.22 13.49"}, {"state": "HCOOH", "formula": "CH₂O₂", "bonded_neighbours_Å": {"H1": "O2 0.97"}, "bader_charges_e": {"H1": 0.59, "O4": -1.21}}]}, "run_times": ["r²SCAN+rVV10 relaxation in our DFT code, with the learned potential PET-MAD choosing the steps, 5 runs (140 to 145 atoms): 36 to 260 s each on 16 vCPUs (AMD EPYC, Intel Xeon).", "r²SCAN+rVV10 single point in our DFT code, with a search for lower electronic states, 5 runs (140 to 145 atoms): 47 to 124 s each on 16 vCPUs (AMD EPYC, Intel Xeon).", "search for low forms with the learned potential PET-MAD and D3(BJ), 4 runs (142 to 145 atoms): 1,678 to 5,005 s each on 16 vCPUs (AMD EPYC, Intel Xeon).", "search for low forms with the learned potential PET-MAD and D3(BJ) (140 atoms): 2,277 s on 32 vCPUs (Intel Xeon).", "rev-vdW-DF2 single point in our DFT code, with a search for lower electronic states, 2 runs (140 to 145 atoms): 32 to 65 s each on 16 vCPUs (AMD EPYC, Intel Xeon).", "RPBE single point in our DFT code, with a search for lower electronic states, 2 runs (140 to 145 atoms): 20 to 88 s each on 16 vCPUs (AMD EPYC, Intel Xeon).", "HSE06-D3(BJ) single point in our DFT code, with a search for lower electronic states, 2 runs (140 to 145 atoms): 16 to 23 s each on one H200.", "ωB97M-V single point in our DFT code, with a search for lower electronic states, 2 runs (140 to 145 atoms): 20 to 35 s each on one H200.", "search for a molecule's low forms with the learned potential OrbMol-v2 (5 atoms): 11 s on 8 vCPUs (AMD EPYC).", "r²SCAN+rVV10 relaxation of a molecule in our DFT code, with the learned potential OrbMol-v2 choosing the steps (5 atoms): 16 s on 16 vCPUs (AMD EPYC).", "r²SCAN+rVV10 single point of a molecule in our DFT code, with a search for lower electronic states (5 atoms): 40 s on 8 vCPUs (AMD EPYC).", "rev-vdW-DF2 single point of a molecule in our DFT code, with a search for lower electronic states (5 atoms): 21 s on 8 vCPUs (AMD EPYC).", "RPBE single point of a molecule in our DFT code, with a search for lower electronic states (5 atoms): 13 s on 8 vCPUs (AMD EPYC).", "HSE06-D3(BJ) single point of a molecule in our DFT code, with a search for lower electronic states (5 atoms): 28 s on 8 vCPUs (AMD EPYC).", "ωB97M-V single point of a molecule in our DFT code, with a search for lower electronic states (5 atoms): 72 s on 8 vCPUs (AMD EPYC)."]}